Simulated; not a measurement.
{"title": "First ligand exchange, on α-cristobalite SiO₂(101) with 4.9 single silanols per nm²: ScCp₃ binds at O–H and loses Cp as CpH", "sort": "first ligand exchange", "process": "Steps of this sort occur in a precursor's half-cycle of atomic layer deposition. These molecules and this surface are one of many combinations that were calculated for comparison, and need not be a working process.", "equation": "O–H* + ScCp₃ → O–Sc(C₅H₅)₂* + CpH", "notation": "A star marks what is bound to the surface. Cp is cyclopentadienyl.", "surface": "α-cristobalite SiO₂(101) with 4.9 single silanols per nm²", "molecules": ["ScCp₃, tris(cyclopentadienyl)scandium", "CpH, cyclopentadiene"], "series": [{"series": "on several surfaces: ScCp₃ binds at X–H and loses Cp as CpH", "what_changes": "the surface", "here": "α-cristobalite SiO₂(101) with 4.9 single silanols per nm²"}, {"series": "on α-cristobalite SiO₂(101) with 4.9 single silanols per nm²: M(C₅H₅)₃ binds at O–H and loses Cp as CpH", "what_changes": "the central atom M", "here": "Sc"}, {"series": "on α-cristobalite SiO₂(101) with 4.9 single silanols per nm²: ScL₃ binds at O–H and loses L as HL", "what_changes": "the ligand L", "here": "Cp"}], "method": {"slab": "The slab was cut from the bulk crystal, with two sheets of tetrahedra. Its lowest layers are held at the bulk's places, and their cut bonds are capped with H. Its top was annealed with the learned potential PET-MAD-S 1.6, and r²SCAN+rVV10 then chose among several forms. The cell has r²SCAN+rVV10's own lattice constants. For this record DFT relaxed all but the 40 held atoms of the slab's 112 (Si₃₂H₁₆O₆₄), in a periodic cell of 12.86 by 12.86 Å at 99° (1.63 nm²) that is 27.5 Å high. Any DFT that went into making the slab beforehand, as for its lattice constants, was done in our DFT code, another plane-wave PAW code.", "dft": "Plane-wave PAW DFT in VASP 6.6.1, with a cutoff of 500 eV, the Γ point alone, Gaussian smearing of 0.01 eV and a dipole correction. Each gas is one molecule in a box, at the same cutoff. The PAW datasets are VASP's C_GW_new, H_GW, O_GW_new, Sc_sv_GW and Si, whose projectors are applied in real space on slabs. Structures were converged on r²SCAN+rVV10's own forces, to 0.03 eV/Å unless a doubt says otherwise, by our optimiser, in which a learned potential only chooses the next point. Each energy is then a single point from a fresh start, with its total moment held at a whole number. Where a closed shell on a slab had orbitals that polarise easily, or a narrow gap, a start with opposed moments was tried too, and a triplet if that won, if the gap was narrow or, in r²SCAN+rVV10, if one atom had filled and empty levels close together. A molecule with a small gap was tried at other total moments. Other methods began from r²SCAN+rVV10's moments, and on a slab kept an open shell's total. The lowest state is given, and that search can miss a lower one. The values in HSE06-D3(BJ), rev-vdW-DF2 and RPBE are such single points on r²SCAN+rVV10's structures, and not those methods' own minima or saddles. RPBE has no dispersion term, so can put a state that dispersion binds, as it does a large adsorbed molecule, far too high. Short launches in RPBE start each run, seed its spins, and print the charges of r²SCAN+rVV10's orbitals, which they then hold still. Their energies and forces, of which VASP can warn, aren't used.", "search": "Paths were searched with the potential PET-MAD (PET-MAD-S 1.6, learned from r²SCAN without spin), with D3(BJ) added. From 16 choices of reacting atoms it relaxed 224 poses with the bonds half made, tried to climb from 32 of them to saddles, and drove the bonds from 20 other starts, and found 49 paths, repeats included. The choices were of these sorts: at an OH bonded to one Si, with that group's own hydrogen; at an OH bonded to one Si, with the proton of a neighbour, an OH bonded to one Si; at an OH bonded to one Si, with that group's own hydrogen, from a start that also touches an OH bonded to one Si. A second learned potential made 191 further searches for saddles and relaxed 200 poses of the adsorbed gas. The path that is given began as the second potential's proposal. 9 of the lowest paths were then tried in DFT. The record gives one that runs downhill from the gas if there is one, and otherwise the lowest, preferring those without side reactions. Each saddle has a negative curvature in DFT, and was followed down on both sides. A lower path, or another reaction altogether, may exist. Any barrier between the gas and the path's start wasn't searched for in DFT.", "clusters": "A value “on a cluster” is the slab's in HSE06-D3(BJ), plus the named method's less HSE06-D3(BJ)'s on C15H19OScSi, which is cut from each structure around the reacting atoms, with H on its 3 cut bonds. A gas is its own cluster. Those runs are PySCF's, all-electron and scalar-relativistic (X2C), with density fitting and no counterpoise correction. The functionals are in x2c-TZVPPall with added diffuse functions, and the VV10 and rVV10 terms are evaluated on densities that were converged without them. Whatever the cluster leaves out, such as most of a molecule's binding by dispersion, stays the hybrid's. As a test of the cut, the change from r²SCAN+rVV10 to HSE06-D3(BJ) in the barrier differs by 0.00 eV between cluster and slab, or 1% of that value. In six other cases, ωB97M-V's values on a cluster lay a mean 0.07 eV (6%) from its values on the whole slab in our DFT code, mostly binding more, and 0.19 eV (25%) for one adsorption.", "zero_point_terms": "They are harmonic, from the vibrations of 14 atoms at and around the reacting bonds, with all the others held. Each is for r²SCAN+rVV10's own states, and needn't suit a method whose value is between others. None is given for a value whose free molecule isn't wholly among those atoms. DFT's are from central differences of 0.03 Å, which soften the turning of an X–H, so that a free H₂'s or HF's reads up to about 200i cm⁻¹. "}, "known_errors": ["This sort of step missed our check against measurements. Against 4 measured apparent activation energies, of silanes with silica's OH and of water with Al–CH₃, with zero-point terms added, r²SCAN+rVV10 was off by 0.27 eV on average (31% of their mean size), and too low in 2. On the same structures the error was 0.26 eV (30%) in HSE06-D3(BJ), 0.28 eV (33%) in rev-vdW-DF2, 0.48 eV (56%) in RPBE. Of 5 differences over 0.3 eV between those cases, r²SCAN+rVV10 had the right sign in 3, and was off by 0.45 eV (55%) on average. One reference was measured in supercritical CO₂, and one is our slope through two measured rates. No barrier of a metal precursor, or on a nitride, was checked. As a rough test of energies, one molecule's ligand exchanges in r²SCAN+rVV10 released this share of a whole cycle's measured heat, which includes the film's condensation: 72% for Al₂O₃. These checks, and any counts of repeated searches, are from calculations in our DFT code, another code. On our DFT code's structures for 81 cases, VASP's barriers and energies differed from that code's by a mean 0.016 eV in r²SCAN+rVV10 (1.4% of their mean size), by 0.009 eV or less in HSE06-D3(BJ) and RPBE (under 1%), and by 0.031 eV in rev-vdW-DF2 (3%). In the 38 quickest of 64 cases that were repeated whole, r²SCAN+rVV10's values differed by a median 0.013 eV (1%). But three of those searches ended with another path or site, and had values up to fourfold, or 1.5 eV, apart.", "In 97 random steps of this kind, searched with one potential, a second search with twice the tries found a path more than 0.1 eV lower, or one with no barrier, in 16, where barriers averaged 0.9 eV. Three slower ones hadn't ended, and neither search can find a mechanism that wasn't among its routes.", "In our DFT code, a finer k-mesh moved barriers and reaction energies by under 0.01 eV on average (under 1%), and by 0.17 eV at most.", "Energies are electronic ones, extrapolated to no smearing, with no zero-point, thermal or entropy terms and no spin–orbit coupling. They hold for this slab and coverage, and the slab's size wasn't varied for this case."], "reacting_bonds": {"site_and_mechanism": "at an OH bonded to one Si, with that group's own hydrogen", "bonds_to_form": ["H109–C124", "Sc113–O105"], "bonds_to_break": ["O105–H109"], "bonds_free_to_break_or_stay": ["Sc113–C124", "Sc113–C125", "Sc113–C126", "Sc113–C127", "Sc113–C128"]}, "outcome": "Two saddles were found on the path. The path's largest rise is from the path's end to the products apart.", "values": [{"quantity": "barrier", "definition": "The energy of saddle 2 less that of intermediate 1. It's the path's largest rise from a minimum to a later saddle. In RPBE, another of the path's saddles or minima gives a larger value, which is the one given.", "eV": {"r²SCAN+rVV10": 0.3, "HSE06-D3(BJ)": 0.36, "rev-vdW-DF2": 0.27, "RPBE": 0.39, "ωB97M-V on a cluster": 0.4}, "agreement": "The slab's 3 methods with dispersion span 0.09 eV, or 30% of r²SCAN+rVV10's value.", "zero_point_term_to_add_eV": {"r²SCAN+rVV10": -0.11}}, {"quantity": "saddle's energy from the gas", "definition": "The energy of saddle 2 less that of the reactants apart. It's negative where the saddle lies below the gas's level. In rev-vdW-DF2, another of the path's saddles or minima gives a larger value, which is the one given.", "eV": {"r²SCAN+rVV10": -0.94, "HSE06-D3(BJ)": -0.96, "rev-vdW-DF2": -0.8, "RPBE": 0.78, "ωB97M-V on a cluster": -0.87}, "agreement": "The slab's 3 methods with dispersion agree on the sign, and span 0.16 eV, or 17% of r²SCAN+rVV10's value. RPBE, without dispersion, has the opposite sign to r²SCAN+rVV10."}, {"quantity": "reverse barrier", "definition": "The energy of saddle 2 less that of the path's end. It's the largest such rise on the way back from the path's end. In rev-vdW-DF2, another of the path's saddles or minima gives a larger value, which is the one given.", "eV": {"r²SCAN+rVV10": 0.73, "HSE06-D3(BJ)": 0.79, "rev-vdW-DF2": 0.74, "RPBE": 0.97, "ωB97M-V on a cluster": 0.95}, "agreement": "The slab's 3 methods with dispersion span 0.06 eV, or 8% of r²SCAN+rVV10's value.", "zero_point_term_to_add_eV": {"r²SCAN+rVV10": -0.14}}, {"quantity": "largest rise", "definition": "Each method's own largest rise from one state to a later one, between the reactants and the products, among the states that it calculated. In r²SCAN+rVV10 it's from the path's end to the products apart.", "eV": {"r²SCAN+rVV10": 0.58, "HSE06-D3(BJ)": 0.54, "rev-vdW-DF2": 0.51, "RPBE": 0.78, "ωB97M-V on a cluster": 0.61}, "agreement": "The slab's 3 methods with dispersion span 0.07 eV, or 12% of r²SCAN+rVV10's value.", "zero_point_term_to_add_eV": {"r²SCAN+rVV10": -0.03}}, {"quantity": "adsorption energy", "definition": "The energy of intermediate 1 less that of the reactants apart. It's negative where the gas binds, before it reacts. In that state a ligand has slipped on its centre (Sc113–C124, Sc113–C125 and Sc113–C126 parted). Only places near the reacting sites were searched.", "eV": {"r²SCAN+rVV10": -1.24, "HSE06-D3(BJ)": -1.33, "rev-vdW-DF2": -1.1, "RPBE": 0.4, "ωB97M-V on a cluster": -1.28}, "agreement": "The slab's 3 methods with dispersion agree on the sign, and span 0.23 eV, or 19% of r²SCAN+rVV10's value. RPBE, without dispersion, has the opposite sign to r²SCAN+rVV10."}, {"quantity": "reaction energy", "definition": "The energy of the products apart less that of the reactants apart. It's negative where the step releases energy. The surface after was relaxed from this path's end, and may not be in its lowest form.", "eV": {"r²SCAN+rVV10": -1.08, "HSE06-D3(BJ)": -1.21, "rev-vdW-DF2": -1.04, "RPBE": -0.37, "ωB97M-V on a cluster": -1.21}, "agreement": "The slab's 3 methods with dispersion agree on the sign, and span 0.17 eV, or 16% of r²SCAN+rVV10's value. RPBE, without dispersion, has the same sign as r²SCAN+rVV10."}, {"quantity": "reaction energy to the lowest product found", "definition": "The same equation's energy, to the lowest product of a separate search over sites and conformers, which a learned potential proposed and DFT relaxed. No path to that product was calculated. This case's series take this value. Its route or site, before it relaxed: at an OH bonded to one Si, with that group's own hydrogen, from a start that also touches an OH bonded to one Si. In it O98 is bonded to Si74 and Sc113; O105 is bonded to H109, Si81 and Sc113.", "eV": {"r²SCAN+rVV10": -1.3, "HSE06-D3(BJ)": -1.31, "rev-vdW-DF2": -1.25, "RPBE": -0.45}, "agreement": "The slab's 3 methods with dispersion agree on the sign, and span 0.06 eV, or 5% of r²SCAN+rVV10's value. RPBE, without dispersion, has the same sign as r²SCAN+rVV10."}, {"quantity": "reaction energy before anything leaves", "definition": "The energy of the path's end less that of the reactants apart.", "eV": {"r²SCAN+rVV10": -1.66, "HSE06-D3(BJ)": -1.76, "rev-vdW-DF2": -1.55, "RPBE": -0.2, "ωB97M-V on a cluster": -1.82}, "agreement": "The slab's 3 methods with dispersion agree on the sign, and span 0.21 eV, or 13% of r²SCAN+rVV10's value. RPBE, without dispersion, has the same sign as r²SCAN+rVV10."}, {"quantity": "desorption energy of what leaves", "definition": "The energy of the products apart less that of the path's end. It includes the surface's relaxation afterwards, and no barrier to it was searched for.", "eV": {"r²SCAN+rVV10": 0.58, "HSE06-D3(BJ)": 0.54, "rev-vdW-DF2": 0.51, "RPBE": -0.17, "ωB97M-V on a cluster": 0.61}, "agreement": "The slab's 3 methods with dispersion agree on the sign, and span 0.07 eV, or 12% of r²SCAN+rVV10's value. RPBE, without dispersion, has the opposite sign to r²SCAN+rVV10.", "zero_point_term_to_add_eV": {"r²SCAN+rVV10": -0.03}}], "rate_constants": {"about": "log₁₀ of rates in s⁻¹ over one saddle at one site, by harmonic transition-state theory. Each takes its method's energies, and r²SCAN+rVV10's quantum vibrations of the atoms that the zero-point terms cover, with those under 50 cm⁻¹ raised to that. The spread is that of the methods with dispersion. It isn't the whole error, since tunnelling, other paths, anharmonic motion and the other atoms' entropy are left out. None is given where a barrier is too low for the theory, or from a molecule that the method binds by under 3kT. They haven't been checked against measurements, and aren't rates of growth or etching.", "tables": [{"of": "From intermediate 1 over saddle 2. The molecule can desorb instead, so this doesn't rank gases by how readily they react. Another stretch of the step rises by more than this barrier, so the whole step can be slower.", "rates": [{"celsius": 100, "log10_per_second": {"r²SCAN+rVV10": 9.9, "HSE06-D3(BJ)": 9.1, "rev-vdW-DF2": 10.3, "RPBE": null, "ωB97M-V on a cluster": 8.5}, "spread_in_decades": 1.8}, {"celsius": 200, "log10_per_second": {"r²SCAN+rVV10": 10.5, "HSE06-D3(BJ)": 9.9, "rev-vdW-DF2": 10.8, "RPBE": null, "ωB97M-V on a cluster": 9.4}, "spread_in_decades": 1.4}, {"celsius": 300, "log10_per_second": {"r²SCAN+rVV10": 10.9, "HSE06-D3(BJ)": 10.4, "rev-vdW-DF2": 11.2, "RPBE": null, "ωB97M-V on a cluster": 10.0}, "spread_in_decades": 1.2}, {"celsius": 400, "log10_per_second": {"r²SCAN+rVV10": 11.2, "HSE06-D3(BJ)": 10.7, "rev-vdW-DF2": 11.4, "RPBE": null, "ωB97M-V on a cluster": 10.4}, "spread_in_decades": 1.0}]}, {"of": "Backwards from the path's end over saddle 2. The molecule can desorb instead, so this doesn't rank gases by how readily they react.", "rates": [{"celsius": 100, "log10_per_second": {"r²SCAN+rVV10": 4.0, "HSE06-D3(BJ)": 3.1, "rev-vdW-DF2": 4.1, "RPBE": null, "ωB97M-V on a cluster": 1.0}, "spread_in_decades": 3.1}, {"celsius": 200, "log10_per_second": {"r²SCAN+rVV10": 5.7, "HSE06-D3(BJ)": 5.0, "rev-vdW-DF2": 5.8, "RPBE": null, "ωB97M-V on a cluster": 3.3}, "spread_in_decades": 2.5}, {"celsius": 300, "log10_per_second": {"r²SCAN+rVV10": 6.8, "HSE06-D3(BJ)": 6.2, "rev-vdW-DF2": 6.9, "RPBE": null, "ωB97M-V on a cluster": 4.9}, "spread_in_decades": 2.0}, {"celsius": 400, "log10_per_second": {"r²SCAN+rVV10": 7.6, "HSE06-D3(BJ)": 7.1, "rev-vdW-DF2": 7.6, "RPBE": null, "ωB97M-V on a cluster": 5.9}, "spread_in_decades": 1.7}]}]}, "notes": ["HSE06-D3(BJ)'s exact exchange is on VASP's coarser grid (PRECFOCK = Fast). "], "states": {"about": "All of these are r²SCAN+rVV10's, unless a key names another method. An atom's number is its place in the cell, and a bonded neighbour is any atom within about 1.3 times the sum of the covalent radii, which at a saddle can be a mere contact. Energies count from the surface before the step, with any arriving gas far away. An imaginary wavenumber is from DFT's curvature along a direction that the optimiser's model gave, so its size is roughly a lower limit. Stiff vibrations are the harmonic ones above 1300 cm⁻¹, of the atoms around the reacting bonds alone. A slab's gap and edges are those of the whole thin slab at its k-points, surface states and underside included, so they aren't the material's own. Where a molecule has no bound empty level, its LUMO is a state of its box. The dipole is the whole cell's, and is positive where its positive end is on top. Bader's charges are from VASP's smooth valence density, in basins that critic2 found, and in tests lay up to 0.23 e from those of our DFT code (about 6% of Si's, and 10% of H's). Bader's charges are left out where their basins were doubtful, and on a slab with covalent bonds between like atoms, where their signs can mislead. Hirshfeld's are on another scale, and are usually several times smaller. ", "in_order": [{"state": "the surface before the step", "is": "a minimum", "lengths_Å": {"O105–H109": 0.96}, "stiff_vibrations_per_cm": [3773], "bonded_neighbours_Å": {"O105": "H109 0.96, Si81 1.63", "H109": "O105 0.96"}, "bader_charges_e": {"O105": -1.49, "H109": 0.69}, "hirshfeld_charges_e": {"O105": -0.28, "H109": 0.17}, "gap_eV": {"r²SCAN+rVV10": 6.71, "HSE06-D3(BJ)": 7.75}, "band_edges_from_the_vacuum_eV": {"r²SCAN+rVV10": {"highest_filled": -8.31, "lowest_empty": -1.6}, "HSE06-D3(BJ)": {"highest_filled": -9.2, "lowest_empty": -1.44}}, "dipole_e_Å": -0.1}, {"state": "the arriving gas", "is": "a molecule of ScC₁₅H₁₅", "lengths_Å": {"Sc113–C124": 2.58, "Sc113–C125": 2.52, "Sc113–C126": 2.53, "Sc113–C127": 2.58, "Sc113–C128": 2.65}, "bonded_neighbours_Å": {"Sc113": "15 C at 2.52 to 2.66", "C124": "H129 1.08, C128 1.41, C125 1.42, Sc113 2.58", "C125": "H130 1.08, C126 1.41, C124 1.42, Sc113 2.52", "C126": "H131 1.08, C125 1.41, C127 1.42, Sc113 2.53", "C127": "H132 1.08, C128 1.41, C126 1.42, Sc113 2.58", "C128": "H133 1.08, C124 1.41, C127 1.41, Sc113 2.65"}, "hirshfeld_charges_e": {"C124": -0.11, "C125": -0.12, "C126": -0.11, "C127": -0.11, "C128": -0.1}, "homo_lumo_gap_eV": {"r²SCAN+rVV10": 2.18, "HSE06-D3(BJ)": 3.05}}, {"state": "the adsorbed complex", "is": "a minimum off the path, the lowest that was found with the gas whole, which may lie at another site", "energy_eV": -1.2, "lengths_Å": {"Sc113–C124": 2.62, "Sc113–C125": 2.57, "Sc113–C126": 2.58, "Sc113–C127": 2.64, "Sc113–C128": 2.69, "Sc113–O105": 2.39, "Sc113–H109": 2.83}, "bonded_neighbours_Å": {"O105": "H109 0.97, Si81 1.64, Sc113 2.39", "H109": "O105 0.97", "Sc113": "O105 2.39, 15 C at 2.53 to 2.76", "C124": "H129 1.08, C125 1.41, C128 1.41, Sc113 2.62", "C125": "H130 1.08, C124 1.41, C126 1.41, Sc113 2.57", "C126": "H131 1.08, C125 1.41, C127 1.42, Sc113 2.58", "C127": "H132 1.08, C128 1.40, C126 1.42, Sc113 2.64", "C128": "H133 1.08, C127 1.40, C124 1.41, Sc113 2.69"}, "hirshfeld_charges_e": {"O105": -0.27, "H109": 0.15, "C124": -0.1, "C125": -0.11, "C126": -0.13, "C127": -0.11, "C128": -0.1}, "gap_eV": {"r²SCAN+rVV10": 3.09, "HSE06-D3(BJ)": 3.81}, "dipole_e_Å": -0.05}, {"state": "the path's start", "is": "a minimum", "energy_eV": -1.01, "lengths_Å": {"H109–C124": 2.22, "Sc113–O105": 2.41, "O105–H109": 0.97, "Sc113–C124": 2.74, "Sc113–C125": 2.61, "Sc113–C126": 2.56, "Sc113–C127": 2.62, "Sc113–C128": 2.76}}, {"state": "saddle 1", "is": "a saddle", "energy_eV": -0.96, "lengths_Å": {"H109–C124": 2.03, "Sc113–O105": 2.34, "O105–H109": 0.98, "Sc113–C124": 3.09, "Sc113–C125": 3.13, "Sc113–C126": 2.82, "Sc113–C127": 2.51, "Sc113–C128": 2.74}, "angles_deg": {"O105–H109–C124": 143, "Sc113–C124–H109": 58, "H109–O105–Sc113": 97, "C124–Sc113–O105": 62, "C125–Sc113–O105": 73, "C126–Sc113–O105": 99, "C127–Sc113–O105": 109, "C128–Sc113–O105": 82}, "bonded_neighbours_Å": {"O105": "H109 0.98, Si81 1.64, Sc113 2.34", "H109": "O105 0.98", "Sc113": "O105 2.34, 13 C at 2.51 to 2.82", "C124": "H129 1.09, C128 1.40, C125 1.42", "C125": "H130 1.08, C126 1.40, C124 1.42", "C126": "H131 1.08, C125 1.40, C127 1.42, Sc113 2.82", "C127": "H132 1.08, C126 1.42, C128 1.42, Sc113 2.51", "C128": "H133 1.08, C124 1.40, C127 1.42, Sc113 2.74"}, "hirshfeld_charges_e": {"O105": -0.28, "H109": 0.13, "C124": -0.1, "C125": -0.1, "C126": -0.1, "C127": -0.14, "C128": -0.1}, "gap_eV": {"r²SCAN+rVV10": 2.68, "HSE06-D3(BJ)": 3.53}, "dipole_e_Å": -0.12}, {"state": "intermediate 1", "is": "a minimum", "energy_eV": -1.24, "lengths_Å": {"H109–C124": 2.18, "Sc113–O105": 2.24, "O105–H109": 1.0, "Sc113–C124": 3.99, "Sc113–C125": 4.1, "Sc113–C126": 3.3, "Sc113–C127": 2.45, "Sc113–C128": 3.08}, "bonded_neighbours_Å": {"O105": "H109 1.00, Si81 1.64, Sc113 2.24", "H109": "O105 1.00", "Sc113": "O105 2.24, 11 C at 2.45 to 2.55", "C124": "H129 1.08, C128 1.40, C125 1.43", "C125": "H130 1.08, C126 1.39, C124 1.43", "C126": "H131 1.08, C125 1.39, C127 1.43", "C127": "H132 1.09, C126 1.43, C128 1.43, Sc113 2.45", "C128": "H133 1.08, C124 1.40, C127 1.43"}, "hirshfeld_charges_e": {"O105": -0.28, "H109": 0.13, "C124": -0.09, "C125": -0.1, "C126": -0.08, "C127": -0.17, "C128": -0.09}, "gap_eV": {"r²SCAN+rVV10": 2.75, "HSE06-D3(BJ)": 3.72}, "dipole_e_Å": -0.06}, {"state": "saddle 2", "is": "a saddle", "energy_eV": -0.94, "lengths_Å": {"H109–C124": 1.42, "Sc113–O105": 2.16, "O105–H109": 1.27, "Sc113–C124": 3.68, "Sc113–C125": 3.93, "Sc113–C126": 3.36, "Sc113–C127": 2.65, "Sc113–C128": 2.99}, "angles_deg": {"O105–H109–C124": 168, "Sc113–C124–H109": 41, "H109–O105–Sc113": 105, "C124–Sc113–O105": 46, "C125–Sc113–O105": 57, "C126–Sc113–O105": 77, "C127–Sc113–O105": 84, "C128–Sc113–O105": 63}, "imaginary_wavenumber_per_cm": 1140, "bonded_neighbours_Å": {"O105": "Si81 1.61, Sc113 2.16", "H109": "none", "Sc113": "O105 2.16, 11 C at 2.47 to 2.65", "C124": "H129 1.09, C128 1.43, C125 1.45", "C125": "H130 1.08, C126 1.37, C124 1.45", "C126": "H131 1.08, C125 1.37, C127 1.44", "C127": "H132 1.09, C128 1.40, C126 1.44, Sc113 2.65", "C128": "H133 1.08, C127 1.40, C124 1.43"}, "hirshfeld_charges_e": {"O105": -0.35, "H109": 0.08, "C124": -0.09, "C125": -0.07, "C126": -0.07, "C127": -0.12, "C128": -0.05}, "gap_eV": {"r²SCAN+rVV10": 2.95, "HSE06-D3(BJ)": 3.9}, "dipole_e_Å": 0.18}, {"state": "the path's end", "is": "a minimum", "energy_eV": -1.66, "lengths_Å": {"H109–C124": 1.1, "Sc113–O105": 2.01, "O105–H109": 2.79, "Sc113–C124": 3.99, "Sc113–C125": 4.23, "Sc113–C126": 3.65, "Sc113–C127": 2.82, "Sc113–C128": 3.07}, "bonded_neighbours_Å": {"O105": "Si81 1.59, Sc113 2.01", "H109": "C124 1.10", "Sc113": "O105 2.01, 10 C at 2.49 to 2.54", "C124": "H109 1.10, H129 1.10, C128 1.49, C125 1.49", "C125": "H130 1.08, C126 1.35, C124 1.49", "C126": "H131 1.08, C125 1.35, C127 1.46", "C127": "H132 1.09, C128 1.36, C126 1.46", "C128": "H133 1.08, C127 1.36, C124 1.49"}, "hirshfeld_charges_e": {"O105": -0.46, "H109": 0.06, "C124": -0.06, "C125": -0.04, "C126": -0.05, "C127": -0.07, "C128": -0.02}, "gap_eV": {"r²SCAN+rVV10": 3.12, "HSE06-D3(BJ)": 3.98}, "dipole_e_Å": 0.46}, {"state": "the surface after the step", "is": "a minimum", "lengths_Å": {"Sc113–O105": 2.03}, "bonded_neighbours_Å": {"O105": "Si81 1.58, Sc113 2.03", "Sc113": "O105 2.03, 10 C at 2.44 to 2.51"}, "hirshfeld_charges_e": {"O105": -0.46}, "gap_eV": {"r²SCAN+rVV10": 3.31, "HSE06-D3(BJ)": 4.27}, "band_edges_from_the_vacuum_eV": {"r²SCAN+rVV10": {"highest_filled": -5.64, "lowest_empty": -2.33}, "HSE06-D3(BJ)": {"highest_filled": -6.05, "lowest_empty": -1.78}}, "dipole_e_Å": 0.19}, {"state": "the leaving gas", "is": "a molecule of C₅H₆", "lengths_Å": {"H109–C124": 1.1}, "bonded_neighbours_Å": {"H109": "C124 1.10", "C124": "H129 1.10, H109 1.10, C125 1.49, C128 1.50", "C125": "H130 1.08, C126 1.35, C124 1.49", "C126": "H131 1.08, C125 1.35, C127 1.46", "C127": "H132 1.08, C128 1.35, C126 1.46", "C128": "H133 1.08, C127 1.35, C124 1.50"}, "hirshfeld_charges_e": {"H109": 0.06, "C124": -0.07, "C125": -0.05, "C126": -0.06, "C127": -0.06, "C128": -0.05}, "homo_lumo_gap_eV": {"r²SCAN+rVV10": 4.14, "HSE06-D3(BJ)": 4.99}}]}, "structures": {"about": "Positions in Å of the reacting groups and the atoms that hold them, with the vacuum along +z. The slab is periodic in its plane, so two bonded atoms may be printed a cell apart. The minima and saddles are r²SCAN+rVV10's.", "the path's start": "Si81 5.11 12.26 12.77; O105 5.02 11.75 14.32; H109 4.46 10.99 14.52; Sc113 5.44 12.57 16.55; C114 6.93 10.55 16.45; C115 7.63 11.51 15.68; C116 8.09 12.51 16.53; C117 7.65 12.21 17.84; C118 6.96 10.98 17.80; H119 6.47 9.64 16.09; H120 7.77 11.48 14.60; H121 8.65 13.39 16.23; H122 7.84 12.79 18.73; H123 6.55 10.46 18.65; C124 3.37 10.78 16.45; C125 2.87 12.10 16.55; C126 3.21 12.58 17.83; C127 3.97 11.58 18.49; C128 4.03 10.46 17.64; H129 3.23 10.08 15.62; H130 2.33 12.65 15.80; H131 2.94 13.54 18.24; H132 4.37 11.65 19.49; H133 4.54 9.52 17.85; C134 6.33 14.76 15.51; C135 4.96 14.77 15.12; C136 4.17 14.96 16.26; C137 5.04 15.03 17.38; C138 6.37 14.93 16.91; H139 7.18 14.60 14.87; H140 4.58 14.69 14.11; H141 3.10 15.01 16.28; H142 4.74 15.18 18.41; H143 7.25 14.99 17.53", "saddle 1": "Si81 5.10 12.27 12.79; O105 5.02 11.81 14.36; H109 4.27 11.26 14.69; Sc113 5.70 12.65 16.44; C114 7.23 10.66 16.22; C115 7.84 11.69 15.46; C116 8.26 12.69 16.35; C117 7.89 12.31 17.65; C118 7.28 11.03 17.57; H119 6.80 9.75 15.82; H120 7.95 11.71 14.38; H121 8.77 13.61 16.07; H122 8.08 12.86 18.56; H123 6.91 10.46 18.41; C124 3.30 10.70 16.37; C125 2.66 11.93 16.69; C126 3.26 12.45 17.84; C127 4.31 11.57 18.23; C128 4.30 10.47 17.33; H129 3.05 10.00 15.58; H130 1.87 12.41 16.13; H131 2.98 13.36 18.35; H132 4.88 11.64 19.15; H133 4.92 9.59 17.39; C134 6.39 14.92 15.51; C135 5.03 14.82 15.13; C136 4.25 14.85 16.30; C137 5.11 14.96 17.41; C138 6.44 15.03 16.92; H139 7.25 14.88 14.85; H140 4.64 14.75 14.12; H141 3.17 14.79 16.33; H142 4.82 15.02 18.45; H143 7.33 15.13 17.53", "saddle 2": "Si81 5.07 12.22 12.87; O105 4.96 11.81 14.42; H109 4.15 11.01 14.99; Sc113 6.07 12.71 16.05; C114 7.63 10.80 15.77; C115 8.23 11.91 15.15; C116 8.55 12.85 16.15; C117 8.13 12.33 17.39; C118 7.58 11.05 17.16; H119 7.26 9.92 15.27; H120 8.41 12.02 14.09; H121 9.04 13.81 15.98; H122 8.24 12.81 18.36; H123 7.18 10.39 17.91; C124 3.35 10.24 15.88; C125 2.46 11.23 16.48; C126 3.14 11.88 17.47; C127 4.44 11.30 17.59; C128 4.53 10.23 16.70; H129 3.04 9.38 15.30; H130 1.43 11.42 16.19; H131 2.76 12.70 18.06; H132 5.16 11.53 18.38; H133 5.35 9.56 16.56; C134 6.47 15.12 15.62; C135 5.16 14.87 15.12; C136 4.32 14.56 16.20; C137 5.10 14.62 17.38; C138 6.42 14.98 17.03; H139 7.35 15.33 15.03; H140 4.85 14.90 14.08; H141 3.28 14.31 16.13; H142 4.75 14.43 18.39; H143 7.25 15.11 17.70", "the path's end": "Si81 5.04 12.22 12.87; O105 4.89 11.74 14.37; H109 3.23 9.61 15.08; Sc113 5.77 12.55 15.99; C114 7.42 10.69 15.90; C115 7.99 11.77 15.20; C116 8.26 12.80 16.14; C117 7.85 12.35 17.41; C118 7.33 11.04 17.26; H119 7.10 9.75 15.46; H120 8.18 11.81 14.14; H121 8.72 13.75 15.91; H122 7.93 12.90 18.34; H123 6.95 10.42 18.07; C124 3.06 9.62 16.16; C125 2.05 10.62 16.62; C126 2.63 11.47 17.50; C127 4.03 11.09 17.67; C128 4.30 10.01 16.90; H129 2.77 8.59 16.41; H130 1.02 10.64 16.29; H131 2.15 12.30 18.01; H132 4.71 11.55 18.38; H133 5.22 9.46 16.83; C134 6.01 15.01 15.71; C135 4.75 14.70 15.16; C136 3.91 14.27 16.20; C137 4.65 14.33 17.41; C138 5.94 14.81 17.11; H139 6.90 15.31 15.17; H140 4.47 14.77 14.11; H141 2.88 13.96 16.09; H142 4.27 14.09 18.40; H143 6.74 14.97 17.82"}, "run_times": ["search for the step's paths with the learned potential PET-MAD and D3(BJ) (143 atoms): 5,111 s on 16 vCPUs (AMD EPYC).", "first guesses at the step's saddles with the learned potential PET-MAD and D3(BJ) (143 atoms): 447 s on 16 vCPUs (Intel Xeon).", "searches for saddles and their ends with a learned potential, and not DFT, 3 runs (143 atoms): 23 to 404 s each on one shared H100.", "relaxations with a learned potential, and not DFT, 2 runs (132 to 143 atoms): 33 to 69 s each on one shared H100.", "checks of the proposed structures with the learned potential PET-MAD and D3(BJ), 2 runs (143 atoms): 78 to 493 s each on 8 vCPUs (AMD EPYC, Intel Xeon).", "search for the lowest product with the learned potential PET-MAD and D3(BJ) (143 atoms): 583 s on 16 vCPUs (AMD EPYC).", "single points of a molecule or a capped cluster in HSE06-D3(BJ), ωB97M-V, r²SCAN+rVV10, in a triple-zeta basis, in PySCF, 2 runs (6 to 11 atoms): 34 to 53 s each on 8 vCPUs (AMD EPYC).", "single points of a molecule or a capped cluster in HSE06-D3(BJ), ωB97M-V, r²SCAN+rVV10, in a triple-zeta basis, in PySCF, 2 runs (26 to 31 atoms): 216 to 380 s each on 16 vCPUs (AMD EPYC).", "single points of a molecule or a capped cluster in HSE06-D3(BJ), ωB97M-V, r²SCAN+rVV10, in a triple-zeta basis, in PySCF, 5 runs (37 atoms): 305 to 380 s each on 32 vCPUs (Intel Xeon)."]}